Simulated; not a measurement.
{"material": "amorphous Zr₀.₆Y₀.₄O₁.₈ on monolayer MoS₂", "family": "amorphous insulators on monolayer channels", "design": {"channel": "MoS2", "host": "Zr", "guest": "Y", "share": 0.4, "nitrogen": 0}, "what": "band alignment of amorphous Zr₀.₆Y₀.₄O₁.₈ and monolayer MoS₂, as the mean of 16 stacks", "method": "A stack is periodic, with one perfect trigonal prismatic sheet of 12 formula units between the two faces of a film of the insulator. The film was melted and quenched alone by the learned potential PET-MAD, with every mass set to 25 u, and four hydrogens on each face, which extra anions balance (two H₂O in an oxide). Restraints kept it within 21 Å, the anions apart, and each hydrogen on an anion near its face. That potential, with D3's dispersion, laid the sheet on the film and set the stack's height. Then r²SCAN+rVV10 relaxed its atoms for up to about eight steps at Γ, and r²SCAN at one other k-point lined up the sheet and the film's middle by the potentials at their atoms. The insulator's edges are medians over 6 cells of the glass alone, which PET-MAD quenched and r²SCAN relaxed. They are from PBE0 with 1/ε∞ of exact exchange, in one snapshot of PET-MAD's zero-point and 300 K vibrations. The sheet is cut from the 2H crystal, as r²SCAN+rVV10 relaxes that. Its edges are the free sheet's in HSE06, each moved as spin–orbit coupling moves r²SCAN's. The code is our DFT code, but for the crystal, the spin–orbit shifts and the glass's ε∞, which are VASP's. The optical permittivity is from r²SCAN in VASP.", "check_against_measurements": {"summary": "This method failed its check, against 20 barriers for holes by photoemission on MoS₂ and WS₂ of one or more layers. A change of insulator was 1.31 eV off (root mean square), where 0.5 was allowed and predicting no change gives 1.28. The values were 1.0 eV off, and the worst, one each of TiO₂ and ZnO, 2.5 eV. Three changes of channel on silica were 0.95 eV off, against 0.57. Six conduction edges by internal photoemission were from 0.4 eV too low to 1.4 eV too high. These figures are from before hydrogen was tethered to the anions in the melt. The channel's gap, which the barrier for electrons subtracts, is unchecked, as are the density, the permittivity and the bonds.", "properties": {}}, "caveats": ["The barriers rest on the dipoles of the film's faces, which the potential and the assumed amount of hydrogen set, and the standard errors leave that out. The potential feels no long-range field, and nothing keeps a film unpolarised. So a stack's barriers are for the film's middle, between faces whose own can differ by 2 eV. An insulator that is grown on a sheet may meet it quite differently, and its screening of the sheet's gap isn't included.", "A stack has a gap if r²SCAN gives it over 0.3 eV at its one k-point. The others are averaged in, and the mean is unsound if they are the majority.", "By our own rule, a cell is partly crystallised if its cations' strongest Bragg peak is over half a perfect crystal's. Glassy ones have 0.15 to 0.4 of it, and some lie between.", "The hybrid's gaps of these glasses can miss those of real films by about 2 eV either way. Silica's is 9.9 eV against a measured 8.9 (Afanas'ev and Stesmans, 2000).", "The quick quench leaves defects in some films, such as molecules of water, or silicon with under four anions."], "against_photoemission": "This very pair wasn't compared. In the check's ZrO₂ on monolayer MoS₂, the barrier for holes is 1.51 eV below one group's measured value. In the check's ZrO₂ on multilayer MoS₂, the barrier for holes is 0.23 eV above one group's measured value. Those two groups' measurements conflict by about 1.7 eV, once the calculated change with thickness is allowed for. This design may miss by another amount.", "percent_of_stacks_with_a_gap": 100.0, "channel_gap_ev": 2.088, "values": {"electron_barrier_ev": 2.706, "hole_barrier_ev": 0.896, "insulator_gap_ev": 5.691, "density_g_cm3": 5.144, "optical_permittivity": 4.191}, "standard_errors_of_sampling": {"electron_barrier_ev": 0.071, "hole_barrier_ev": 0.061, "insulator_gap_ev": 0.065, "density_g_cm3": 0.059, "optical_permittivity": 0.045}, "standard_deviation_between_stacks_ev": 0.2, "with_the_glass_edges_from": {"r2scan": {"electron_barrier_ev": 2.171, "hole_barrier_ev": 0.043}, "hse06": {"electron_barrier_ev": 2.528, "hole_barrier_ev": 0.765}, "dielectric_dependent_pbe0_at_rest": {"electron_barrier_ev": 2.856, "hole_barrier_ev": 1.099}}, "partly_crystallised_but_counted_with_the_rest": {"stacks": "5 of 16", "cells_of_the_glass": "0 of 6"}, "estimate_for_four_sheets": {"how": "No such stack was calculated. Four free sheets' edges are placed by the potentials at their outermost sheet's atoms, in the monolayer's line-up. They are from a 6×6 k-mesh, which can widen the gap by about 0.1 eV.", "electron_barrier_ev": 2.714, "hole_barrier_ev": 1.436, "channel_gap_ev": 1.541}, "definitions": "The barrier for holes is the channel's valence edge less the insulator's, and that for electrons is the insulator's conduction edge less the channel's. By our own rule, the glass's valence edge passes over one filled level for every 20 anions, which in oxides usually puts it 0.2 to 0.7 eV under the highest, and with nitrogen can put it further. Its conduction edge passes over up to as many empty levels that are spread over fewer than ten atoms.", "run_times": ["r²SCAN and HSE06 on the channel in our DFT code, 2 runs (3 to 12 atoms): 8 to 30 s each on 16 vCPUs (AMD EPYC, Intel Xeon).", "melt, quench and vibrations of the glass with PET-MAD, 6 runs (98 atoms): 1,517 to 1,562 s each on 4 vCPUs (AMD EPYC).", "r²SCAN relaxation of the glass in our DFT code, 6 runs (98 atoms): 111 to 409 s each on 16 vCPUs (AMD EPYC).", "levels of the glass in our DFT code, once with HSE06 and twice with dielectric-dependent PBE0, 6 runs (98 atoms): 197 to 481 s each on 16 vCPUs (AMD EPYC, Intel Xeon).", "melt and quench of the film with PET-MAD, 16 runs (124 atoms): 1,610 to 2,078 s each on 4 vCPUs (AMD EPYC).", "relaxation of the sheet on the film with PET-MAD and D3, 16 runs (160 atoms): 314 to 682 s each on 4 vCPUs (AMD EPYC, Intel Xeon).", "r²SCAN+rVV10 relaxation of the stack in our DFT code, 16 runs (160 atoms): 63 to 151 s each on 16 vCPUs (AMD EPYC, Intel Xeon)."]}